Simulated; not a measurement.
{"material": "amorphous SiO₂/largely crystalline HfO₂ with an oxide layer of Bi, at 10.9×10¹⁴ cations/cm²", "family": "thinner and thicker dipole layers between amorphous silica and largely crystalline hafnia", "design": {"dopant": "Bi", "codopant": null, "share": 50, "cations": 12}, "added_cations_1e14_per_cm2": {"Bi": 10.88}, "method": "Learned potentials made this structure. NEP89 quenched the two films, and PET-MAD relaxed them, and then, with every mass set to 25 u, melted the middle of the stack at 5000 K, held it at 3200 K for 4.5 ps, cooled it to 1400 K in 9 ps and then to 100 K, and relaxed it. r²SCAN at 500 eV (PAW, Γ point, dipole correction) then relaxed it for up to 12 steps, towards 0.12 eV/Å. Atoms tagged 0 stayed where the potentials put them, and those tagged 2 moved as one body. The undoped stacks' and crystalline oxides' values were calculated beforehand in the DFT code, with the same PAW files. A threshold shift is the vacuum step of a blank, which is the same stack with a layer of HfO₂, less this stack's. The blank's layer has as many cations as this one. What HSE06 adds to the blank is taken from a blank with eight. No cell was tested for whether bonds still join the silica to the hafnia.", "check_against_measurements": "At this dose the method failed its check. With La, Al and Y, mean shifts from the blank were 0.37 V off, where predicting no shift gives 0.29, though the three came out in the measured order. From the stack with no layer, which wasn't the check's zero, they were 0.20 V off. The measured values were interpolated or scaled from other doses, and the other elements and quantities are unchecked at this one. No measured shift was compared for Bi.", "limits": "There is no silicon channel, gate metal or fixed charge, and the layer was put at the interface by hand. The potentials have no explicit long-range electrostatics. PET-MAD's energies favour large dipoles more than r²SCAN's do, so it probably exaggerates differences between layers. The slab's free faces can set its gap. The melt's height is fixed by an assumed volume for each oxide, which the added thickness mostly repeats.", "note": "This is one small glass. Its step scatters from glass to glass by 0.6 to 1.2 V, depending on the layer, so only the mean of many is a prediction. A state's shares are as the DFT code divides it among the atoms, and another division would give other shares.", "zero_of_the_shifts": "The blank only adds HfO₂ to HfO₂, which should shift nothing, yet its vacuum step lies 0.41 ± 0.05 V from that of the stack with no layer, for an unknown cause. So the zero of these shifts is unsure by about that much, and those from the blank were mostly more negative than the measured ones.", "threshold_shift_of_all_cells_V": {"mean": -0.987, "standard_error": 0.062, "cells": 127, "mean_from_the_stack_with_no_layer": -0.577}, "r2SCAN": {"vacuum_step_hafnia_less_silica_eV": -0.759, "slab_gap_eV": 3.192, "highest_filled_state_shares": {"O": 0.95, "Si": 0.0, "Hf": 0.04, "Bi": 0.0}, "lowest_empty_state_shares": {"O": 0.44, "Si": 0.01, "Hf": 0.02, "Bi": 0.54}, "threshold_shift_V": -0.477, "largest_force_left_eV_per_angstrom": 0.182, "dopants": {"Bi": {"effective_coordination_number": 3.55, "oxygen_bond_angstrom": 2.17, "share_of_its_oxygens_on_Si": 0.21, "share_of_its_oxygens_on_Hf": 0.57}}, "Si_O_Si_bridges": 43, "oxygens_on_one_Si": 10, "O_O_bonds": 0}, "structure_from_the_learned_potentials": {"cell_angstrom": [10.5, 10.5, 31.0], "elements": "O Si O O Si Si O O O O O Si O Si O Si O O Si O O O O Si Si O Si O Si O Si O O O Si Si O O Si O O O Si O Si O Si Si Si O O O Si Si O O O Si O O O O O O O Si O O O O O O O O O Hf Hf O O O O O O O O Hf O O O O O O O Hf O O O O O O Hf Hf O O O O Hf O Hf Hf O O O Hf Hf O O O O Hf O O O Hf O Hf O O O Hf Hf Hf O Hf O Hf O Hf Hf Hf Hf O O Hf O O Bi O O O O O Bi O O Bi O Bi O Bi Bi O O Bi O Bi O O O Bi Bi O Bi Bi", "tags": "100000110010011000101101101111001010101110010001001100001110001000001010212211122222122112221212211112211111122111121221112122222222221111221111111111111111111111111111111111", "positions_angstrom": [[8.515, 9.214, 9.476], [5.124, 1.172, 6.122], [5.323, 3.706, 8.46], [8.865, 1.651, 5.825], [7.66, 2.62, 6.344], [10.136, 1.412, 6.795], [9.024, 1.233, 9.864], [1.696, 9.521, 10.216], [8.237, 4.099, 6.091], [4.528, 6.225, 8.466], [10.15, 8.954, 11.748], [8.641, 9.618, 7.952], [7.549, 8.554, 5.1], [1.174, 9.472, 11.74], [1.756, 5.037, 12.061], [0.167, 6.698, 8.486], [8.772, 8.165, 7.25], [3.753, 8.69, 8.927], [2.944, 10.029, 9.308], [9.89, 0.076, 7.673], [9.231, 3.731, 10.371], [7.968, 2.096, 12.082], [0.75, 8.021, 7.69], [9.683, 7.43, 11.46], [3.579, 7.878, 12.547], [2.434, 0.303, 7.986], [7.367, 8.712, 10.475], [1.392, 4.912, 18.226], [3.149, 5.248, 11.317], [3.28, 4.5, 9.881], [5.025, 7.752, 8.51], [9.002, 6.321, 5.281], [6.362, 1.723, 10.13], [10.246, 2.674, 7.823], [1.361, 2.004, 11.986], [6.013, 2.256, 8.657], [3.81, 0.598, 10.135], [3.163, 4.462, 7.062], [10.015, 2.533, 9.546], [3.578, 6.827, 11.25], [7.17, 10.145, 11.3], [3.552, 1.296, 5.742], [1.809, 5.321, 6.76], [2.055, 8.479, 12.688], [9.44, 5.14, 6.31], [1.423, 5.681, 8.313], [2.34, 0.419, 6.376], [8.272, 3.736, 11.744], [8.935, 7.883, 5.641], [7.305, 10.165, 7.227], [8.026, 7.568, 11.41], [0.626, 2.884, 13.1], [4.047, 4.688, 8.454], [1.264, 8.144, 6.14], [5.156, 1.198, 7.76], [0.493, 4.634, 6.04], [6.137, 8.081, 9.67], [7.735, 1.119, 10.821], [0.888, 2.278, 10.414], [9.471, 5.82, 7.787], [0.996, 1.225, 5.97], [10.416, 8.448, 5.237], [6.886, 4.474, 11.46], [2.024, 6.709, 5.894], [6.22, 2.295, 5.632], [6.49, 9.203, 6.179], [7.465, 2.416, 7.948], [5.609, 8.139, 7.034], [10.282, 6.95, 10.028], [2.268, 9.375, 5.853], [10.081, 6.572, 12.73], [5.518, 10.246, 5.444], [4.382, 4.992, 25.85], [8.215, 4.93, 22.009], [6.867, 10.241, 24.082], [8.342, 3.241, 25.469], [1.501, 5.064, 20.422], [8.188, 8.525, 22.004], [5.498, 10.132, 20.139], [1.617, 3.238, 24.084], [4.384, 8.49, 25.847], [6.864, 3.242, 24.087], [9.589, 3.25, 23.882], [4.385, 1.491, 25.847], [2.941, 1.527, 21.895], [5.752, 4.992, 24.377], [4.342, 10.243, 23.89], [0.181, 1.5, 22.233], [5.746, 4.352, 14.551], [1.617, 6.738, 24.086], [1.942, 1.486, 25.897], [9.637, 1.493, 25.836], [0.225, 8.498, 22.18], [0.503, 4.988, 24.369], [2.904, 3.305, 19.991], [7.196, 8.492, 25.898], [1.941, 4.986, 25.899], [2.89, 10.183, 20.139], [2.739, 6.776, 20.153], [5.425, 1.454, 22.258], [4.215, 10.263, 21.818], [0.506, 8.487, 24.366], [4.338, 6.743, 23.891], [5.471, 5.01, 22.26], [5.528, 8.539, 22.186], [0.246, 4.993, 22.187], [1.505, 1.518, 20.483], [6.463, 5.16, 18.449], [1.527, 8.414, 20.522], [0.507, 1.487, 24.366], [7.197, 1.49, 25.897], [4.183, 7.043, 13.782], [8.242, 1.499, 21.445], [9.345, 6.74, 21.771], [6.725, 5.09, 20.608], [1.942, 8.489, 25.897], [2.985, 2.174, 12.289], [6.866, 6.741, 24.087], [1.619, 10.239, 24.08], [4.186, 3.199, 21.786], [8.184, 3.631, 19.762], [5.626, 3.307, 20.36], [9.635, 4.993, 25.843], [9.409, 3.248, 21.72], [9.637, 8.49, 25.838], [8.343, 6.739, 25.47], [4.337, 3.246, 23.892], [9.59, 6.742, 23.881], [7.195, 4.991, 25.9], [3.087, 3.237, 25.476], [8.343, 10.24, 25.467], [5.754, 1.49, 24.375], [9.593, 10.242, 23.881], [3.089, 10.237, 25.473], [0.227, 6.72, 20.305], [0.354, 4.851, 13.522], [5.446, 6.74, 20.328], [4.053, 6.751, 21.784], [3.089, 6.737, 25.476], [5.755, 8.492, 24.375], [9.326, 10.222, 21.711], [0.352, 3.233, 20.315], [7.21, 6.324, 16.139], [6.81, 8.407, 20.417], [4.313, 4.588, 12.332], [2.983, 8.513, 22.017], [6.85, 1.696, 19.704], [8.39, 9.69, 19.765], [0.318, 10.329, 20.312], [7.989, 6.714, 20.202], [6.235, 8.401, 18.297], [1.695, 1.458, 18.386], [5.544, 6.704, 17.38], [9.604, 8.026, 16.895], [8.874, 4.264, 13.144], [10.012, 9.767, 18.132], [1.202, 8.634, 18.495], [6.942, 2.598, 14.81], [5.016, 1.768, 14.579], [3.033, 2.938, 17.922], [8.344, 4.519, 17.733], [4.654, 1.501, 18.278], [7.37, 2.876, 16.891], [4.146, 10.012, 18.416], [4.53, 9.144, 12.199], [6.007, 5.803, 12.985], [1.11, 0.448, 12.358], [9.944, 5.75, 15.4], [2.965, 4.944, 21.893], [1.254, 6.267, 16.627], [4.717, 0.711, 11.972], [1.775, 4.871, 15.053], [3.619, 3.431, 14.097], [8.695, 7.415, 15.158]]}, "structure_after_r2SCAN": {"cell_angstrom": [10.5, 10.5, 31.0], "elements": "O Si O O Si Si O O O O O Si O Si O Si O O Si O O O O Si Si O Si O Si O Si O O O Si Si O O Si O O O Si O Si O Si Si Si O O O Si Si O O O Si O O O O O O O Si O O O O O O O O O Hf Hf O O O O O O O O Hf O O O O O O O Hf O O O O O O Hf Hf O O O O Hf O Hf Hf O O O Hf Hf O O O O Hf O O O Hf O Hf O O O Hf Hf Hf O Hf O Hf O Hf Hf Hf Hf O O Hf O O Bi O O O O O Bi O O Bi O Bi O Bi Bi O O Bi O Bi O O O Bi Bi O Bi Bi", "tags": "100000110010011000101101101111001010101110010001001100001110001000001010212211122222122112221212211112211111122111121221112122222222221111221111111111111111111111111111111111", "positions_angstrom": [[8.508, 9.213, 9.472], [5.124, 1.172, 6.122], [5.323, 3.706, 8.46], [8.865, 1.651, 5.825], [7.66, 2.62, 6.344], [10.136, 1.412, 6.795], [9.024, 1.227, 9.845], [1.674, 9.483, 10.198], [8.237, 4.099, 6.091], [4.528, 6.225, 8.466], [10.132, 8.944, 11.751], [8.641, 9.618, 7.952], [7.549, 8.554, 5.1], [1.162, 9.448, 11.723], [1.709, 5.016, 11.967], [0.167, 6.698, 8.486], [8.772, 8.165, 7.25], [3.753, 8.69, 8.927], [2.928, 10.016, 9.306], [9.89, 0.076, 7.673], [9.275, 3.718, 10.38], [7.979, 2.08, 12.048], [0.75, 8.021, 7.69], [9.652, 7.438, 11.41], [3.548, 7.844, 12.559], [2.434, 0.303, 7.986], [7.353, 8.715, 10.462], [1.122, 5.078, 17.781], [3.132, 5.233, 11.292], [3.272, 4.488, 9.86], [5.025, 7.752, 8.51], [9.002, 6.321, 5.281], [6.359, 1.689, 10.111], [10.246, 2.674, 7.823], [1.38, 1.972, 11.962], [6.013, 2.256, 8.657], [3.765, 0.578, 10.151], [3.163, 4.462, 7.062], [10.034, 2.516, 9.544], [3.563, 6.814, 11.249], [7.18, 10.136, 11.298], [3.552, 1.296, 5.742], [1.809, 5.321, 6.76], [2.024, 8.451, 12.682], [9.44, 5.14, 6.31], [1.423, 5.681, 8.313], [2.34, 0.419, 6.376], [8.274, 3.724, 11.723], [8.935, 7.883, 5.641], [7.305, 10.165, 7.227], [8.005, 7.57, 11.392], [0.632, 2.854, 13.064], [4.047, 4.688, 8.454], [1.264, 8.144, 6.14], [5.156, 1.198, 7.76], [0.493, 4.634, 6.04], [6.126, 8.08, 9.67], [7.735, 1.106, 10.797], [0.91, 2.226, 10.388], [9.471, 5.82, 7.787], [0.996, 1.225, 5.97], [10.416, 8.448, 5.237], [6.911, 4.474, 11.44], [2.024, 6.709, 5.894], [6.22, 2.295, 5.632], [6.49, 9.203, 6.179], [7.465, 2.416, 7.948], [5.609, 8.139, 7.034], [10.264, 6.98, 9.997], [2.268, 9.375, 5.853], [10.036, 6.509, 12.616], [5.518, 10.246, 5.444], [4.094, 5.207, 25.245], [7.911, 5.172, 21.452], [6.579, 10.456, 23.477], [8.054, 3.457, 24.864], [1.217, 5.269, 19.919], [7.886, 8.747, 21.394], [5.149, 10.264, 19.511], [1.329, 3.453, 23.478], [4.096, 8.705, 25.242], [6.576, 3.458, 23.482], [9.301, 3.465, 23.277], [4.097, 1.706, 25.242], [2.668, 1.728, 21.337], [5.464, 5.207, 23.772], [4.054, 10.458, 23.285], [-0.087, 1.704, 21.63], [5.769, 4.33, 14.47], [1.329, 6.953, 23.481], [1.654, 1.701, 25.292], [9.349, 1.709, 25.23], [-0.066, 8.728, 21.58], [0.215, 5.204, 23.764], [2.58, 3.49, 19.475], [6.908, 8.708, 25.293], [1.654, 5.201, 25.294], [2.574, 10.421, 19.553], [2.46, 6.98, 19.564], [5.184, 1.666, 21.548], [3.907, 10.455, 21.211], [0.218, 8.702, 23.761], [4.05, 6.959, 23.286], [5.192, 5.238, 21.653], [5.236, 8.723, 21.566], [-0.052, 5.208, 21.608], [1.213, 1.729, 19.932], [6.484, 5.38, 17.767], [1.24, 8.614, 19.93], [0.219, 1.703, 23.76], [6.909, 1.706, 25.292], [4.091, 6.993, 13.809], [7.947, 1.7, 20.968], [9.05, 6.967, 21.183], [6.46, 5.308, 20.008], [1.654, 8.705, 25.292], [2.995, 2.138, 12.27], [6.578, 6.956, 23.482], [1.331, 10.454, 23.475], [3.892, 3.438, 21.183], [7.914, 3.79, 19.333], [5.273, 3.605, 19.69], [9.347, 5.209, 25.238], [9.101, 3.461, 21.157], [9.349, 8.705, 25.233], [8.055, 6.955, 24.865], [4.049, 3.462, 23.287], [9.302, 6.958, 23.276], [6.907, 5.206, 25.295], [2.8, 3.452, 24.871], [8.055, 10.455, 24.862], [5.466, 1.706, 23.77], [9.305, 10.457, 23.276], [2.801, 10.453, 24.868], [-0.052, 6.932, 19.724], [0.329, 4.829, 13.435], [5.17, 6.921, 19.665], [3.801, 6.972, 21.168], [2.801, 6.952, 24.871], [5.467, 8.707, 23.77], [9.023, 10.431, 21.136], [0.039, 3.449, 19.738], [6.903, 6.796, 15.15], [6.534, 8.601, 19.771], [4.284, 4.566, 12.289], [2.692, 8.728, 21.412], [6.458, 1.826, 19.293], [8.055, 9.983, 19.174], [-0.003, 10.536, 19.705], [7.725, 6.93, 19.612], [5.982, 8.595, 17.647], [1.348, 1.707, 17.808], [5.425, 6.859, 16.707], [9.193, 8.15, 16.718], [8.848, 4.194, 13.162], [9.729, 10.03, 17.594], [0.988, 8.917, 17.901], [6.96, 2.559, 14.631], [5.007, 1.76, 14.33], [2.724, 3.159, 17.394], [8.382, 4.514, 17.403], [4.302, 1.66, 17.666], [7.412, 2.798, 16.694], [3.784, 10.178, 17.799], [4.517, 9.105, 12.256], [6.0, 5.86, 12.977], [1.117, 0.419, 12.351], [9.859, 5.945, 15.215], [2.689, 5.174, 21.345], [1.161, 6.511, 16.315], [4.722, 0.68, 11.974], [1.706, 4.951, 14.921], [3.634, 3.434, 14.014], [8.738, 7.7, 14.784]]}, "run_times": ["melt and quench of 2 cells with the learned potential PET-MAD, 64 runs (174 atoms): 2,103 to 5,799 s each on 4 vCPUs (AMD EPYC, Intel Xeon).", "r²SCAN relaxation, 127 runs (174 atoms): 125 to 728 s each on 16 vCPUs (AMD EPYC, Intel Xeon).", "HSE06 single point, 4 runs (174 atoms): 515 to 901 s each on 16 vCPUs (AMD EPYC)."]}